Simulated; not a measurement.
{"material": "amorphous CaHfO₃ on GaN", "family": "amorphous insulators on GaN and silicon carbide", "design": {"channel": "GaN", "host": "Hf", "guest": "Ca", "share": 0.5, "nitrogen": 0}, "what": "one periodic stack of amorphous CaHfO₃ and GaN(0001), with two interfaces", "formula": "Ca22Ga120Hf22H18N120O75", "method": "Quenched from the melt with the learned potential PET-MAD, and partly relaxed in r²SCAN with the channel's inner planes held. The barriers use this stack's line-up, HSE06 edges for the channel, and dielectric-dependent PBE0 edges for the vibrating glass. The channel is two mirrored halves, whose backs are capped with hydrogen and face each other across a gap.", "check_against_measurements": {"summary": "Barriers for holes were compared with 18 photoemission values from three groups, mostly of simple oxides on GaN. A change of insulator within one group's values was 0.63 eV off, against 1.03 eV for predicting no change, but among the metal oxides alone it was hardly better than predicting no change. Barriers for electrons failed the same check (1.6 eV off, no better than no change), and oxynitrides, the interface's own dipole and the other properties are unchecked.", "properties": {"barrier for holes": {"bar": "missed, with an error in a change of 0.63 eV, where 0.5 was allowed and predicting no change gives 1.03", "least_change_taken_as_resolved": "0.65 eV"}}, "failed": {"barrier for electrons": "an error in a change of 1.63 eV, against a bar of 0.50 and 1.60 for predicting no change"}}, "known_limit": "Against 12 measured cases on GaN and SiC, ten of this method's conduction edges were within about 0.8 eV, as often high as low. MgO's was about 3 eV too low, and that of an oxide of Al and Ti 1.5 eV too high. So a change in the barrier for electrons between insulators was no better than predicting none.", "caveats": ["By our own rule, a cell is partly crystallised if its cations' strongest Bragg peak is over half a perfect crystal's. Glassy ones have 0.15 to 0.4 of it, and some lie between.", "The hybrid's gaps of these glasses can miss those of real films by about 2 eV either way. Silica's is 9.9 eV against a measured 8.9 (Afanas'ev and Stesmans, 2000), and MgO's barriers on GaN are 2.3 eV for holes and 0.1 for electrons, against a measured 1.2 and 2.8 (Supardan and colleagues, 2019)."], "against_photoemission": "This very pair wasn't compared. In the check's HfO₂ on GaN, the barrier for holes is 0.31 eV above the median of 2 series of measurements (whose values span 1.3 eV). This design may miss by another amount.", "quench_ps": 13.8, "partly_crystallised": false, "strongest_bragg_peak_of_the_cations": 0.295, "barriers_ev": {"electrons": 2.336, "holes": 0.454}, "r2scan_gap_at_one_k_point_ev": 1.514, "largest_force_left_ev_angstrom": 0.562, "structure_from_learned_potential": {"lattice_angstrom": [[9.567, 5.524, 0.0], [-9.567, 5.524, 0.0], [0.0, 0.0, 47.958]], "sites_fractional": [["Ga", 0.9913, 0.4972, 0.5888], ["Ga", 0.1658, 0.8363, 0.5848], ["Ga", 0.9943, 0.9979, 0.5862], ["Ga", 0.1639, 0.3317, 0.5776], ["Ga", 0.331, 0.6686, 0.5777], ["Ga", 0.3332, 0.1661, 0.5843], ["Ga", 0.5002, 0.5015, 0.5852], ["Ga", 0.667, 0.8301, 0.5865], ["Ga", 0.5023, 0.0035, 0.5852], ["Ga", 0.6624, 0.3363, 0.5855], ["Ga", 0.8351, 0.6688, 0.5835], ["Ga", 0.8294, 0.1675, 0.5855], ["N", 0.1602, 0.6631, 0.5731], ["N", 0.3345, 0.9997, 0.5714], ["N", 0.164, 0.1649, 0.5717], ["N", 0.331, 0.5008, 0.5708], ["N", 0.5006, 0.8334, 0.5717], ["N", 0.4961, 0.3349, 0.5707], ["N", 0.6654, 0.6666, 0.5717], ["N", 0.8291, 0.9995, 0.572], ["N", 0.6654, 0.171, 0.5715], ["N", 0.8326, 0.4991, 0.5714], ["N", 0.0014, 0.8367, 0.5706], ["N", 0.9983, 0.3357, 0.5725], ["Ga", 0.163, 0.6658, 0.5307], ["Ga", 0.3339, 0.9999, 0.5309], ["Ga", 0.1661, 0.1638, 0.5302], ["Ga", 0.3349, 0.5, 0.5291], ["Ga", 0.5028, 0.8358, 0.5303], ["Ga", 0.5003, 0.3335, 0.5307], ["Ga", 0.667, 0.6671, 0.531], ["Ga", 0.8331, 0.9998, 0.5314], ["Ga", 0.6665, 0.1679, 0.5311], ["Ga", 0.8328, 0.4994, 0.5311], ["Ga", 0.0, 0.8339, 0.5306], ["Ga", 0.9973, 0.3338, 0.5306], ["N", 0.0, 0.5, 0.5175], ["N", 0.1667, 0.8333, 0.5175], ["N", 0.0, 0.0, 0.5175], ["N", 0.1667, 0.3333, 0.5175], ["N", 0.3333, 0.6667, 0.5175], ["N", 0.3333, 0.1667, 0.5175], ["N", 0.5, 0.5, 0.5175], ["N", 0.6667, 0.8333, 0.5175], ["N", 0.5, 0.0, 0.5175], ["N", 0.6667, 0.3333, 0.5175], ["N", 0.8333, 0.6667, 0.5175], ["N", 0.8333, 0.1667, 0.5175], ["Ga", 0.0, 0.5, 0.4767], ["Ga", 0.1667, 0.8333, 0.4767], ["Ga", 0.0, 0.0, 0.4767], ["Ga", 0.1667, 0.3333, 0.4767], ["Ga", 0.3333, 0.6667, 0.4767], ["Ga", 0.3333, 0.1667, 0.4767], ["Ga", 0.5, 0.5, 0.4767], ["Ga", 0.6667, 0.8333, 0.4767], ["Ga", 0.5, 0.0, 0.4767], ["Ga", 0.6667, 0.3333, 0.4767], ["Ga", 0.8333, 0.6667, 0.4767], ["Ga", 0.8333, 0.1667, 0.4767], ["N", 0.1667, 0.6667, 0.4634], ["N", 0.3333, 1.0, 0.4634], ["N", 0.1667, 0.1667, 0.4634], ["N", 0.3333, 0.5, 0.4634], ["N", 0.5, 0.8333, 0.4634], ["N", 0.5, 0.3333, 0.4634], ["N", 0.6667, 0.6667, 0.4634], ["N", 0.8333, 1.0, 0.4634], ["N", 0.6667, 0.1667, 0.4634], ["N", 0.8333, 0.5, 0.4634], ["N", 0.0, 0.8333, 0.4634], ["N", 1.0, 0.3333, 0.4634], ["Ga", 0.1667, 0.6667, 0.4226], ["Ga", 0.3333, 1.0, 0.4226], ["Ga", 0.1667, 0.1667, 0.4226], ["Ga", 0.3333, 0.5, 0.4226], ["Ga", 0.5, 0.8333, 0.4226], ["Ga", 0.5, 0.3333, 0.4226], ["Ga", 0.6667, 0.6667, 0.4226], ["Ga", 0.8333, 1.0, 0.4226], ["Ga", 0.6667, 0.1667, 0.4226], ["Ga", 0.8333, 0.5, 0.4226], ["Ga", 0.0, 0.8333, 0.4226], ["Ga", 1.0, 0.3333, 0.4226], ["N", 0.0, 0.5, 0.4092], ["N", 0.1667, 0.8333, 0.4092], ["N", 0.0, 0.0, 0.4092], ["N", 0.1667, 0.3333, 0.4092], ["N", 0.3333, 0.6667, 0.4092], ["N", 0.3333, 0.1667, 0.4092], ["N", 0.5, 0.5, 0.4092], ["N", 0.6667, 0.8333, 0.4092], ["N", 0.5, 0.0, 0.4092], ["N", 0.6667, 0.3333, 0.4092], ["N", 0.8333, 0.6667, 0.4092], ["N", 0.8333, 0.1667, 0.4092], ["Ga", 0.0, 0.5, 0.3684], ["Ga", 0.1667, 0.8333, 0.3684], ["Ga", 0.0, 0.0, 0.3684], ["Ga", 0.1667, 0.3333, 0.3684], ["Ga", 0.3333, 0.6667, 0.3684], ["Ga", 0.3333, 0.1667, 0.3684], ["Ga", 0.5, 0.5, 0.3684], ["Ga", 0.6667, 0.8333, 0.3684], ["Ga", 0.5, 0.0, 0.3684], ["Ga", 0.6667, 0.3333, 0.3684], ["Ga", 0.8333, 0.6667, 0.3684], ["Ga", 0.8333, 0.1667, 0.3684], ["N", 0.1667, 0.6667, 0.3551], ["N", 0.3333, 1.0, 0.3551], ["N", 0.1667, 0.1667, 0.3551], ["N", 0.3333, 0.5, 0.3551], ["N", 0.5, 0.8333, 0.3551], ["N", 0.5, 0.3333, 0.3551], ["N", 0.6667, 0.6667, 0.3551], ["N", 0.8333, 1.0, 0.3551], ["N", 0.6667, 0.1667, 0.3551], ["N", 0.8333, 0.5, 0.3551], ["N", 0.0, 0.8333, 0.3551], ["N", 1.0, 0.3333, 0.3551], ["H", 0.3333, 1.0, 0.3338], ["H", 0.1667, 0.1667, 0.3338], ["H", 0.3333, 0.5, 0.3338], ["H", 0.5, 0.8333, 0.3338], ["H", 0.6667, 0.6667, 0.3338], ["H", 0.6667, 0.1667, 0.3338], ["H", 0.8333, 0.5, 0.3338], ["H", 0.0, 0.8333, 0.3338], ["H", 1.0, 0.3333, 0.3338], ["Ga", 0.9961, 0.495, 0.007], ["Ga", 0.1591, 0.8287, 0.0001], ["Ga", 0.9968, 0.9956, 0.9986], ["Ga", 0.1639, 0.3317, 0.9983], ["Ga", 0.3321, 0.6624, 0.9985], ["Ga", 0.3298, 0.1639, 0.9996], ["Ga", 0.4962, 0.4979, 0.0001], ["Ga", 0.6645, 0.832, 0.9992], ["Ga", 0.4961, 0.9952, 0.0007], ["Ga", 0.6627, 0.3278, 0.9999], ["Ga", 0.8273, 0.6632, 0.0011], ["Ga", 0.8274, 0.1614, 0.9996], ["N", 0.1649, 0.6634, 0.0126], ["N", 0.3278, 0.9954, 0.0132], ["N", 0.1632, 0.1649, 0.0122], ["N", 0.3295, 0.4975, 0.0134], ["N", 0.495, 0.8285, 0.0134], ["N", 0.4978, 0.3309, 0.0132], ["N", 0.6612, 0.6643, 0.0135], ["N", 0.8319, 0.9982, 0.0131], ["N", 0.662, 0.1625, 0.0137], ["N", 0.8287, 0.4945, 0.0138], ["N", 0.996, 0.8297, 0.0141], ["N", 0.9959, 0.3279, 0.0135], ["Ga", 0.1689, 0.6683, 0.0545], ["Ga", 0.333, 1.0, 0.0539], ["Ga", 0.1661, 0.1662, 0.0533], ["Ga", 0.333, 0.4998, 0.0538], ["Ga", 0.4998, 0.8326, 0.0539], ["Ga", 0.4995, 0.333, 0.0539], ["Ga", 0.6654, 0.6667, 0.054], ["Ga", 0.8334, 0.9993, 0.0537], ["Ga", 0.6662, 0.1661, 0.0542], ["Ga", 0.8311, 0.4993, 0.0551], ["Ga", 0.9998, 0.8337, 0.0542], ["Ga", 0.9998, 0.3305, 0.0547], ["N", 0.0, 0.5, 0.0675], ["N", 0.1667, 0.8333, 0.0675], ["N", 0.0, 0.0, 0.0675], ["N", 0.1667, 0.3333, 0.0675], ["N", 0.3333, 0.6667, 0.0675], ["N", 0.3333, 0.1667, 0.0675], ["N", 0.5, 0.5, 0.0675], ["N", 0.6667, 0.8333, 0.0675], ["N", 0.5, 0.0, 0.0675], ["N", 0.6667, 0.3333, 0.0675], ["N", 0.8333, 0.6667, 0.0675], ["N", 0.8333, 0.1667, 0.0675], ["Ga", 0.0, 0.5, 0.1083], ["Ga", 0.1667, 0.8333, 0.1083], ["Ga", 0.0, 0.0, 0.1083], ["Ga", 0.1667, 0.3333, 0.1083], ["Ga", 0.3333, 0.6667, 0.1083], ["Ga", 0.3333, 0.1667, 0.1083], ["Ga", 0.5, 0.5, 0.1083], ["Ga", 0.6667, 0.8333, 0.1083], ["Ga", 0.5, 0.0, 0.1083], ["Ga", 0.6667, 0.3333, 0.1083], ["Ga", 0.8333, 0.6667, 0.1083], ["Ga", 0.8333, 0.1667, 0.1083], ["N", 0.1667, 0.6667, 0.1217], ["N", 0.3333, 1.0, 0.1217], ["N", 0.1667, 0.1667, 0.1217], ["N", 0.3333, 0.5, 0.1217], ["N", 0.5, 0.8333, 0.1217], ["N", 0.5, 0.3333, 0.1217], ["N", 0.6667, 0.6667, 0.1217], ["N", 0.8333, 1.0, 0.1217], ["N", 0.6667, 0.1667, 0.1217], ["N", 0.8333, 0.5, 0.1217], ["N", 0.0, 0.8333, 0.1217], ["N", 1.0, 0.3333, 0.1217], ["Ga", 0.1667, 0.6667, 0.1625], ["Ga", 0.3333, 1.0, 0.1625], ["Ga", 0.1667, 0.1667, 0.1625], ["Ga", 0.3333, 0.5, 0.1625], ["Ga", 0.5, 0.8333, 0.1625], ["Ga", 0.5, 0.3333, 0.1625], ["Ga", 0.6667, 0.6667, 0.1625], ["Ga", 0.8333, 1.0, 0.1625], ["Ga", 0.6667, 0.1667, 0.1625], ["Ga", 0.8333, 0.5, 0.1625], ["Ga", 0.0, 0.8333, 0.1625], ["Ga", 1.0, 0.3333, 0.1625], ["N", 0.0, 0.5, 0.1758], ["N", 0.1667, 0.8333, 0.1758], ["N", 0.0, 0.0, 0.1758], ["N", 0.1667, 0.3333, 0.1758], ["N", 0.3333, 0.6667, 0.1758], ["N", 0.3333, 0.1667, 0.1758], ["N", 0.5, 0.5, 0.1758], ["N", 0.6667, 0.8333, 0.1758], ["N", 0.5, 0.0, 0.1758], ["N", 0.6667, 0.3333, 0.1758], ["N", 0.8333, 0.6667, 0.1758], ["N", 0.8333, 0.1667, 0.1758], ["Ga", 0.0, 0.5, 0.2166], ["Ga", 0.1667, 0.8333, 0.2166], ["Ga", 0.0, 0.0, 0.2166], ["Ga", 0.1667, 0.3333, 0.2166], ["Ga", 0.3333, 0.6667, 0.2166], ["Ga", 0.3333, 0.1667, 0.2166], ["Ga", 0.5, 0.5, 0.2166], ["Ga", 0.6667, 0.8333, 0.2166], ["Ga", 0.5, 0.0, 0.2166], ["Ga", 0.6667, 0.3333, 0.2166], ["Ga", 0.8333, 0.6667, 0.2166], ["Ga", 0.8333, 0.1667, 0.2166], ["N", 0.1667, 0.6667, 0.23], ["N", 0.3333, 1.0, 0.23], ["N", 0.1667, 0.1667, 0.23], ["N", 0.3333, 0.5, 0.23], ["N", 0.5, 0.8333, 0.23], ["N", 0.5, 0.3333, 0.23], ["N", 0.6667, 0.6667, 0.23], ["N", 0.8333, 1.0, 0.23], ["N", 0.6667, 0.1667, 0.23], ["N", 0.8333, 0.5, 0.23], ["N", 0.0, 0.8333, 0.23], ["N", 1.0, 0.3333, 0.23], ["H", 0.3333, 1.0, 0.2512], ["H", 0.1667, 0.1667, 0.2512], ["H", 0.3333, 0.5, 0.2512], ["H", 0.5, 0.8333, 0.2512], ["H", 0.6667, 0.6667, 0.2512], ["H", 0.6667, 0.1667, 0.2512], ["H", 0.8333, 0.5, 0.2512], ["H", 0.0, 0.8333, 0.2512], ["H", 1.0, 0.3333, 0.2512], ["O", 0.824, 0.1691, 0.6231], ["Hf", 0.929, 0.85, 0.7953], ["O", 0.9294, 0.6897, 0.6706], ["Ca", 0.9834, 0.4096, 0.7386], ["O", 0.8213, 0.8162, 0.9109], ["O", 0.6464, 0.0026, 0.9153], ["Hf", 0.4601, 0.3407, 0.6456], ["Ca", 0.1323, 0.6336, 0.9154], ["O", 0.8029, 0.3872, 0.6821], ["Ca", 0.5398, 0.646, 0.6615], ["Hf", 0.7405, 0.9897, 0.7092], ["O", 0.6552, 0.8463, 0.9617], ["Ca", 0.852, 0.0191, 0.9334], ["Ca", 0.0429, 0.1337, 0.752], ["O", 0.3372, 0.6597, 0.9593], ["O", 0.0155, 0.1452, 0.9007], ["O", 0.7826, 0.6364, 0.8629], ["Ca", 0.0075, 0.779, 0.8709], ["Hf", 0.3878, 0.9039, 0.8131], ["Hf", 0.1434, 0.7699, 0.7581], ["O", 0.6487, 0.3711, 0.6226], ["O", 0.1956, 0.4897, 0.8179], ["O", 0.5884, 0.0657, 0.7991], ["Ca", 0.031, 0.5653, 0.8225], ["O", 0.1078, 0.2261, 0.8444], ["Ca", 0.7996, 0.4583, 0.8838], ["O", 0.3373, 0.3273, 0.9176], ["O", 0.1027, 0.3589, 0.7698], ["O", 0.8349, 0.0819, 0.6729], ["Hf", 0.3181, 0.9787, 0.9398], ["O", 0.9621, 0.4782, 0.6269], ["Hf", 0.1872, 0.1476, 0.903], ["O", 0.9882, 0.9736, 0.9609], ["Ca", 0.4047, 0.2999, 0.7695], ["O", 0.2268, 0.6372, 0.7494], ["O", 0.2521, 0.2438, 0.7293], ["O", 0.397, 0.8661, 0.8513], ["O", 0.6354, 0.4982, 0.6674], ["O", 0.3508, 0.0646, 0.8185], ["O", 0.2842, 0.9038, 0.7323], ["O", 0.6549, 0.8249, 0.6252], ["O", 0.4088, 0.5051, 0.7611], ["O", 0.6522, 0.2749, 0.8526], ["O", 0.2073, 0.4872, 0.9025], ["Hf", 0.5094, 0.3408, 0.9386], ["Hf", 0.6909, 0.1842, 0.9342], ["Ca", 0.6063, 0.6801, 0.7409], ["O", 0.8441, 0.1617, 0.7312], ["Hf", 0.951, 0.7931, 0.939], ["O", 0.8986, 0.3116, 0.8248], ["Hf", 0.6544, 0.652, 0.8916], ["O", 0.3425, 0.8443, 0.9155], ["Ca", 0.4658, 0.0877, 0.8714], ["O", 0.0379, 0.9246, 0.8315], ["O", 0.6928, 0.5441, 0.7251], ["O", 0.1629, 0.3594, 0.9611], ["O", 0.4399, 0.7585, 0.7958], ["O", 0.2828, 0.1372, 0.8692], ["O", 0.9003, 0.6603, 0.8033], ["O", 0.3438, 0.1716, 0.6221], ["Ca", 0.6713, 0.9168, 0.7875], ["Hf", 0.031, 0.8587, 0.6452], ["O", 0.6556, 0.3184, 0.9611], ["O", 0.6235, 0.4726, 0.9083], ["Hf", 0.2031, 0.1126, 0.8304], ["O", 0.5646, 0.9075, 0.6796], ["O", 0.039, 0.8898, 0.7604], ["O", 0.5912, 0.9088, 0.7408], ["O", 0.4907, 0.1592, 0.9176], ["Ca", 0.6502, 0.5774, 0.825], ["O", 0.7982, 0.3347, 0.7738], ["Hf", 0.3131, 0.4842, 0.936], ["O", 0.3447, 0.1582, 0.961], ["Hf", 0.636, 0.3757, 0.701], ["O", 0.8593, 0.6801, 0.6209], ["O", 0.3437, 0.3818, 0.6723], ["O", 0.539, 0.6322, 0.8578], ["Hf", 0.6816, 0.996, 0.6438], ["O", 0.915, 0.0513, 0.7931], ["O", 0.1119, 0.4045, 0.6999], ["Ca", 0.3089, 0.0956, 0.7103], ["O", 0.8234, 0.6496, 0.964], ["O", 0.9919, 0.9875, 0.6236], ["O", 0.8052, 0.862, 0.7172], ["O", 0.8152, 0.1681, 0.9619], ["O", 0.6027, 0.3794, 0.7997], ["Hf", 0.5065, 0.8287, 0.9357], ["O", 0.4842, 0.9839, 0.9619], ["Ca", 0.0083, 0.3195, 0.8782], ["Hf", 0.8198, 0.5169, 0.647], ["O", 0.1526, 0.9596, 0.9148], ["O", 0.9744, 0.6166, 0.7411], ["O", 0.4789, 0.217, 0.6758], ["O", 0.5332, 0.2438, 0.7327], ["O", 0.491, 0.666, 0.9135], ["Ca", 0.3619, 0.011, 0.649], ["O", 0.466, 0.4997, 0.6221], ["O", 0.1501, 0.8236, 0.9611], ["O", 0.9556, 0.6625, 0.9119], ["O", 0.4443, 0.6203, 0.7051], ["O", 0.1961, 0.767, 0.7978], ["Ca", 0.9128, 0.7416, 0.7137], ["O", 0.1751, 0.8454, 0.6228], ["O", 0.2041, 0.2048, 0.7943], ["O", 0.0541, 0.5891, 0.8671], ["O", 0.4743, 0.4744, 0.9617], ["O", 0.7239, 0.7453, 0.7857], ["O", 0.5217, 0.9997, 0.623], ["Ca", 0.6409, 0.1405, 0.7522], ["Hf", 0.2921, 0.5664, 0.7808], ["Ca", 0.9558, 0.3113, 0.6633], ["O", 0.8315, 0.3043, 0.9079], ["Ca", 0.3922, 0.7887, 0.7166], ["O", 0.1672, 0.9638, 0.6746], ["Hf", 0.2887, 0.4195, 0.709], ["Ca", 0.7722, 0.5167, 0.7678], ["Hf", 0.6946, 0.267, 0.8132], ["Hf", 0.0449, 0.2689, 0.8089], ["Ca", 0.3425, 0.6373, 0.8636]]}, "structure_after_r2scan": {"lattice_angstrom": [[9.567, 5.524, 0.0], [-9.567, 5.524, 0.0], [0.0, 0.0, 47.958]], "sites_fractional": [["Ga", 0.9938, 0.4962, 0.5888], ["Ga", 0.1675, 0.8356, 0.5855], ["Ga", 0.997, 0.9968, 0.5875], ["Ga", 0.1663, 0.3313, 0.5784], ["Ga", 0.3337, 0.6686, 0.5787], ["Ga", 0.3366, 0.1665, 0.5846], ["Ga", 0.5048, 0.5026, 0.5864], ["Ga", 0.6712, 0.8315, 0.5871], ["Ga", 0.5043, 0.0031, 0.5861], ["Ga", 0.6648, 0.3357, 0.5859], ["Ga", 0.8365, 0.6681, 0.585], ["Ga", 0.8325, 0.166, 0.5863], ["N", 0.163, 0.6632, 0.5731], ["N", 0.3365, 0.9988, 0.5717], ["N", 0.1661, 0.1642, 0.5721], ["N", 0.3343, 0.5007, 0.5716], ["N", 0.5034, 0.8338, 0.5723], ["N", 0.4992, 0.3358, 0.571], ["N", 0.6686, 0.6676, 0.572], ["N", 0.8334, 0.9996, 0.5722], ["N", 0.6679, 0.1698, 0.5721], ["N", 0.8347, 0.4996, 0.5717], ["N", 0.0028, 0.8353, 0.5713], ["N", 0.0003, 0.3347, 0.5724], ["Ga", 0.1634, 0.666, 0.5311], ["Ga", 0.3341, 0.9997, 0.5313], ["Ga", 0.1661, 0.1635, 0.5307], ["Ga", 0.3353, 0.5001, 0.5297], ["Ga", 0.5033, 0.8361, 0.5308], ["Ga", 0.5007, 0.3339, 0.5311], ["Ga", 0.6676, 0.6673, 0.5315], ["Ga", 0.8337, 0.9998, 0.5318], ["Ga", 0.6668, 0.1678, 0.5316], ["Ga", 0.833, 0.4999, 0.5315], ["Ga", 0.9999, 0.8336, 0.5313], ["Ga", 0.9975, 0.3336, 0.5309], ["N", 0.0, 0.5, 0.5175], ["N", 0.1667, 0.8333, 0.5175], ["N", 0.0, 0.0, 0.5175], ["N", 0.1667, 0.3333, 0.5175], ["N", 0.3333, 0.6667, 0.5175], ["N", 0.3333, 0.1667, 0.5175], ["N", 0.5, 0.5, 0.5175], ["N", 0.6667, 0.8333, 0.5175], ["N", 0.5, 0.0, 0.5175], ["N", 0.6667, 0.3333, 0.5175], ["N", 0.8333, 0.6667, 0.5175], ["N", 0.8333, 0.1667, 0.5175], ["Ga", 0.0, 0.5, 0.4767], ["Ga", 0.1667, 0.8333, 0.4767], ["Ga", 0.0, 0.0, 0.4767], ["Ga", 0.1667, 0.3333, 0.4767], ["Ga", 0.3333, 0.6667, 0.4767], ["Ga", 0.3333, 0.1667, 0.4767], ["Ga", 0.5, 0.5, 0.4767], ["Ga", 0.6667, 0.8333, 0.4767], ["Ga", 0.5, 0.0, 0.4767], ["Ga", 0.6667, 0.3333, 0.4767], ["Ga", 0.8333, 0.6667, 0.4767], ["Ga", 0.8333, 0.1667, 0.4767], ["N", 0.1667, 0.6667, 0.4634], ["N", 0.3333, 1.0, 0.4634], ["N", 0.1667, 0.1667, 0.4634], ["N", 0.3333, 0.5, 0.4634], ["N", 0.5, 0.8333, 0.4634], ["N", 0.5, 0.3333, 0.4634], ["N", 0.6667, 0.6667, 0.4634], ["N", 0.8333, 1.0, 0.4634], ["N", 0.6667, 0.1667, 0.4634], ["N", 0.8333, 0.5, 0.4634], ["N", 0.0, 0.8333, 0.4634], ["N", 1.0, 0.3333, 0.4634], ["Ga", 0.1667, 0.6667, 0.4226], ["Ga", 0.3333, 1.0, 0.4226], ["Ga", 0.1667, 0.1667, 0.4226], ["Ga", 0.3333, 0.5, 0.4226], ["Ga", 0.5, 0.8333, 0.4226], ["Ga", 0.5, 0.3333, 0.4226], ["Ga", 0.6667, 0.6667, 0.4226], ["Ga", 0.8333, 1.0, 0.4226], ["Ga", 0.6667, 0.1667, 0.4226], ["Ga", 0.8333, 0.5, 0.4226], ["Ga", 0.0, 0.8333, 0.4226], ["Ga", 1.0, 0.3333, 0.4226], ["N", 0.0, 0.5, 0.4092], ["N", 0.1667, 0.8333, 0.4092], ["N", 0.0, 0.0, 0.4092], ["N", 0.1667, 0.3333, 0.4092], ["N", 0.3333, 0.6667, 0.4092], ["N", 0.3333, 0.1667, 0.4092], ["N", 0.5, 0.5, 0.4092], ["N", 0.6667, 0.8333, 0.4092], ["N", 0.5, 0.0, 0.4092], ["N", 0.6667, 0.3333, 0.4092], ["N", 0.8333, 0.6667, 0.4092], ["N", 0.8333, 0.1667, 0.4092], ["Ga", 0.0, 0.5, 0.3684], ["Ga", 0.1667, 0.8333, 0.3684], ["Ga", 0.0, 0.0, 0.3684], ["Ga", 0.1667, 0.3333, 0.3684], ["Ga", 0.3333, 0.6667, 0.3684], ["Ga", 0.3333, 0.1667, 0.3684], ["Ga", 0.5, 0.5, 0.3684], ["Ga", 0.6667, 0.8333, 0.3684], ["Ga", 0.5, 0.0, 0.3684], ["Ga", 0.6667, 0.3333, 0.3684], ["Ga", 0.8333, 0.6667, 0.3684], ["Ga", 0.8333, 0.1667, 0.3684], ["N", 0.1667, 0.6667, 0.3551], ["N", 0.3333, 1.0, 0.3551], ["N", 0.1667, 0.1667, 0.3551], ["N", 0.3333, 0.5, 0.3551], ["N", 0.5, 0.8333, 0.3551], ["N", 0.5, 0.3333, 0.3551], ["N", 0.6667, 0.6667, 0.3551], ["N", 0.8333, 1.0, 0.3551], ["N", 0.6667, 0.1667, 0.3551], ["N", 0.8333, 0.5, 0.3551], ["N", 0.0, 0.8333, 0.3551], ["N", 1.0, 0.3333, 0.3551], ["H", 0.3333, 1.0, 0.3338], ["H", 0.1667, 0.1667, 0.3338], ["H", 0.3333, 0.5, 0.3338], ["H", 0.5, 0.8333, 0.3338], ["H", 0.6667, 0.6667, 0.3338], ["H", 0.6667, 0.1667, 0.3338], ["H", 0.8333, 0.5, 0.3338], ["H", 0.0, 0.8333, 0.3338], ["H", 1.0, 0.3333, 0.3338], ["Ga", 0.9964, 0.4971, 0.007], ["Ga", 0.1616, 0.8339, 0.9992], ["Ga", 0.997, 0.9981, 0.9987], ["Ga", 0.1654, 0.3353, 0.9985], ["Ga", 0.3339, 0.6654, 0.9981], ["Ga", 0.3317, 0.1674, 0.9997], ["Ga", 0.4971, 0.4999, 0.9996], ["Ga", 0.6657, 0.8355, 0.9988], ["Ga", 0.4962, 0.9979, 0.9999], ["Ga", 0.6626, 0.3311, 0.0004], ["Ga", 0.8318, 0.6677, 0.9996], ["Ga", 0.8285, 0.1633, 0.0003], ["N", 0.1658, 0.6665, 0.012], ["N", 0.3292, 0.9984, 0.0132], ["N", 0.1644, 0.168, 0.0122], ["N", 0.3317, 0.5011, 0.0133], ["N", 0.496, 0.8314, 0.0132], ["N", 0.4985, 0.3343, 0.0136], ["N", 0.6642, 0.6669, 0.0125], ["N", 0.8322, 0.9997, 0.0135], ["N", 0.6623, 0.165, 0.0137], ["N", 0.8295, 0.498, 0.0138], ["N", 0.9985, 0.8329, 0.0139], ["N", 0.9971, 0.3305, 0.0138], ["Ga", 0.1692, 0.669, 0.0541], ["Ga", 0.3331, 0.0002, 0.0537], ["Ga", 0.1662, 0.1666, 0.0532], ["Ga", 0.3334, 0.5003, 0.0536], ["Ga", 0.4999, 0.8332, 0.0536], ["Ga", 0.4994, 0.3335, 0.0539], ["Ga", 0.6659, 0.667, 0.0534], ["Ga", 0.8333, 0.9993, 0.0537], ["Ga", 0.6658, 0.1661, 0.054], ["Ga", 0.8309, 0.4999, 0.0548], ["Ga", 0.0, 0.8339, 0.0539], ["Ga", 1.0, 0.3309, 0.0547], ["N", 0.0, 0.5, 0.0675], ["N", 0.1667, 0.8333, 0.0675], ["N", 0.0, 0.0, 0.0675], ["N", 0.1667, 0.3333, 0.0675], ["N", 0.3333, 0.6667, 0.0675], ["N", 0.3333, 0.1667, 0.0675], ["N", 0.5, 0.5, 0.0675], ["N", 0.6667, 0.8333, 0.0675], ["N", 0.5, 0.0, 0.0675], ["N", 0.6667, 0.3333, 0.0675], ["N", 0.8333, 0.6667, 0.0675], ["N", 0.8333, 0.1667, 0.0675], ["Ga", 0.0, 0.5, 0.1083], ["Ga", 0.1667, 0.8333, 0.1083], ["Ga", 0.0, 0.0, 0.1083], ["Ga", 0.1667, 0.3333, 0.1083], ["Ga", 0.3333, 0.6667, 0.1083], ["Ga", 0.3333, 0.1667, 0.1083], ["Ga", 0.5, 0.5, 0.1083], ["Ga", 0.6667, 0.8333, 0.1083], ["Ga", 0.5, 0.0, 0.1083], ["Ga", 0.6667, 0.3333, 0.1083], ["Ga", 0.8333, 0.6667, 0.1083], ["Ga", 0.8333, 0.1667, 0.1083], ["N", 0.1667, 0.6667, 0.1217], ["N", 0.3333, 1.0, 0.1217], ["N", 0.1667, 0.1667, 0.1217], ["N", 0.3333, 0.5, 0.1217], ["N", 0.5, 0.8333, 0.1217], ["N", 0.5, 0.3333, 0.1217], ["N", 0.6667, 0.6667, 0.1217], ["N", 0.8333, 1.0, 0.1217], ["N", 0.6667, 0.1667, 0.1217], ["N", 0.8333, 0.5, 0.1217], ["N", 0.0, 0.8333, 0.1217], ["N", 1.0, 0.3333, 0.1217], ["Ga", 0.1667, 0.6667, 0.1625], ["Ga", 0.3333, 1.0, 0.1625], ["Ga", 0.1667, 0.1667, 0.1625], ["Ga", 0.3333, 0.5, 0.1625], ["Ga", 0.5, 0.8333, 0.1625], ["Ga", 0.5, 0.3333, 0.1625], ["Ga", 0.6667, 0.6667, 0.1625], ["Ga", 0.8333, 1.0, 0.1625], ["Ga", 0.6667, 0.1667, 0.1625], ["Ga", 0.8333, 0.5, 0.1625], ["Ga", 0.0, 0.8333, 0.1625], ["Ga", 1.0, 0.3333, 0.1625], ["N", 0.0, 0.5, 0.1758], ["N", 0.1667, 0.8333, 0.1758], ["N", 0.0, 0.0, 0.1758], ["N", 0.1667, 0.3333, 0.1758], ["N", 0.3333, 0.6667, 0.1758], ["N", 0.3333, 0.1667, 0.1758], ["N", 0.5, 0.5, 0.1758], ["N", 0.6667, 0.8333, 0.1758], ["N", 0.5, 0.0, 0.1758], ["N", 0.6667, 0.3333, 0.1758], ["N", 0.8333, 0.6667, 0.1758], ["N", 0.8333, 0.1667, 0.1758], ["Ga", 0.0, 0.5, 0.2166], ["Ga", 0.1667, 0.8333, 0.2166], ["Ga", 0.0, 0.0, 0.2166], ["Ga", 0.1667, 0.3333, 0.2166], ["Ga", 0.3333, 0.6667, 0.2166], ["Ga", 0.3333, 0.1667, 0.2166], ["Ga", 0.5, 0.5, 0.2166], ["Ga", 0.6667, 0.8333, 0.2166], ["Ga", 0.5, 0.0, 0.2166], ["Ga", 0.6667, 0.3333, 0.2166], ["Ga", 0.8333, 0.6667, 0.2166], ["Ga", 0.8333, 0.1667, 0.2166], ["N", 0.1667, 0.6667, 0.23], ["N", 0.3333, 1.0, 0.23], ["N", 0.1667, 0.1667, 0.23], ["N", 0.3333, 0.5, 0.23], ["N", 0.5, 0.8333, 0.23], ["N", 0.5, 0.3333, 0.23], ["N", 0.6667, 0.6667, 0.23], ["N", 0.8333, 1.0, 0.23], ["N", 0.6667, 0.1667, 0.23], ["N", 0.8333, 0.5, 0.23], ["N", 0.0, 0.8333, 0.23], ["N", 1.0, 0.3333, 0.23], ["H", 0.3333, 1.0, 0.2512], ["H", 0.1667, 0.1667, 0.2512], ["H", 0.3333, 0.5, 0.2512], ["H", 0.5, 0.8333, 0.2512], ["H", 0.6667, 0.6667, 0.2512], ["H", 0.6667, 0.1667, 0.2512], ["H", 0.8333, 0.5, 0.2512], ["H", 0.0, 0.8333, 0.2512], ["H", 1.0, 0.3333, 0.2512], ["O", 0.8321, 0.1616, 0.6238], ["Hf", 0.9686, 0.8486, 0.7948], ["O", 0.9407, 0.6758, 0.6713], ["Ca", 0.0224, 0.4063, 0.743], ["O", 0.8189, 0.8225, 0.9107], ["O", 0.6466, 0.0129, 0.9145], ["Hf", 0.4656, 0.3394, 0.6461], ["Ca", 0.1411, 0.6453, 0.9273], ["O", 0.8065, 0.3741, 0.6813], ["Ca", 0.5976, 0.6715, 0.6664], ["Hf", 0.7527, 0.9616, 0.7093], ["O", 0.6541, 0.8526, 0.9615], ["Ca", 0.864, 0.035, 0.9314], ["Ca", 0.083, 0.136, 0.756], ["O", 0.3369, 0.665, 0.9588], ["O", 0.0274, 0.1654, 0.9002], ["O", 0.782, 0.6378, 0.8603], ["Ca", 0.017, 0.751, 0.8665], ["Hf", 0.4306, 0.8879, 0.8121], ["Hf", 0.1625, 0.7487, 0.7615], ["O", 0.6544, 0.3637, 0.6231], ["O", 0.233, 0.4786, 0.8242], ["O", 0.6316, 0.0563, 0.7996], ["Ca", 0.0534, 0.5362, 0.8201], ["O", 0.1626, 0.2035, 0.85], ["Ca", 0.786, 0.4463, 0.8807], ["O", 0.3365, 0.3282, 0.9145], ["O", 0.1364, 0.3545, 0.7761], ["O", 0.8209, 0.0931, 0.6765], ["Hf", 0.3176, 0.9962, 0.9373], ["O", 0.9686, 0.4754, 0.6267], ["Hf", 0.197, 0.1651, 0.8914], ["O", 0.9836, 0.9757, 0.9614], ["Ca", 0.4445, 0.2908, 0.7724], ["O", 0.2527, 0.6159, 0.7515], ["O", 0.2858, 0.2472, 0.73], ["O", 0.4188, 0.858, 0.8511], ["O", 0.639, 0.4857, 0.6696], ["O", 0.3717, 0.034, 0.8058], ["O", 0.2975, 0.8768, 0.7339], ["O", 0.6699, 0.8332, 0.6256], ["O", 0.4618, 0.505, 0.7763], ["O", 0.6805, 0.24, 0.8543], ["O", 0.2012, 0.5016, 0.9048], ["Hf", 0.5092, 0.345, 0.9371], ["Hf", 0.6924, 0.1918, 0.9365], ["Ca", 0.611, 0.6501, 0.7425], ["O", 0.8708, 0.1027, 0.7382], ["Hf", 0.9588, 0.8101, 0.9364], ["O", 0.9342, 0.2885, 0.8267], ["Hf", 0.661, 0.6565, 0.8897], ["O", 0.3453, 0.8547, 0.915], ["Ca", 0.5047, 0.0558, 0.8775], ["O", 0.0809, 0.9109, 0.831], ["O", 0.7057, 0.5198, 0.7283], ["O", 0.1662, 0.3705, 0.9617], ["O", 0.4984, 0.7558, 0.7977], ["O", 0.3298, 0.1115, 0.8675], ["O", 0.9773, 0.6716, 0.7972], ["O", 0.3537, 0.1703, 0.622], ["Ca", 0.7244, 0.9215, 0.7844], ["Hf", 0.0326, 0.8498, 0.6468], ["O", 0.655, 0.3274, 0.9618], ["O", 0.6296, 0.4808, 0.908], ["Hf", 0.2569, 0.0886, 0.8293], ["O", 0.5725, 0.8743, 0.6796], ["O", 0.0735, 0.8941, 0.759], ["O", 0.6064, 0.8818, 0.7399], ["O", 0.4998, 0.1683, 0.9185], ["Ca", 0.6262, 0.5754, 0.8213], ["O", 0.8317, 0.326, 0.7749], ["Hf", 0.3134, 0.4841, 0.9349], ["O", 0.351, 0.1668, 0.9617], ["Hf", 0.643, 0.3577, 0.7022], ["O", 0.8563, 0.6746, 0.6226], ["O", 0.3109, 0.3434, 0.6664], ["O", 0.5357, 0.6254, 0.8579], ["Hf", 0.6806, 0.995, 0.6451], ["O", 0.9611, 0.0423, 0.7971], ["O", 0.1102, 0.382, 0.7016], ["Ca", 0.3186, 0.0711, 0.7141], ["O", 0.8463, 0.6618, 0.9627], ["O", 0.9998, 0.9834, 0.6247], ["O", 0.7818, 0.8044, 0.7042], ["O", 0.8185, 0.1708, 0.9627], ["O", 0.6437, 0.374, 0.8039], ["Hf", 0.5088, 0.8355, 0.9352], ["O", 0.4856, 0.9915, 0.9613], ["Ca", 0.9974, 0.3365, 0.8808], ["Hf", 0.8237, 0.5066, 0.6477], ["O", 0.1594, 0.9927, 0.9143], ["O", 0.0015, 0.6042, 0.7412], ["O", 0.4761, 0.2098, 0.6775], ["O", 0.5535, 0.2177, 0.7332], ["O", 0.4911, 0.67, 0.9129], ["Ca", 0.3597, 0.0097, 0.6498], ["O", 0.4861, 0.5064, 0.6236], ["O", 0.1598, 0.8354, 0.9603], ["O", 0.9874, 0.6884, 0.9105], ["O", 0.449, 0.5828, 0.7063], ["O", 0.2458, 0.7251, 0.7985], ["Ca", 0.9327, 0.7276, 0.7147], ["O", 0.1766, 0.8411, 0.6236], ["O", 0.2484, 0.2069, 0.7979], ["O", 0.0139, 0.5457, 0.863], ["O", 0.4743, 0.4766, 0.9612], ["O", 0.7663, 0.738, 0.7843], ["O", 0.5225, 0.9981, 0.6242], ["Ca", 0.6739, 0.13, 0.7531], ["Hf", 0.3248, 0.5643, 0.7863], ["Ca", 0.9657, 0.309, 0.6634], ["O", 0.8311, 0.3201, 0.9114], ["Ca", 0.4008, 0.7613, 0.7169], ["O", 0.1667, 0.9511, 0.6768], ["Hf", 0.2881, 0.3899, 0.7039], ["Ca", 0.803, 0.5107, 0.7701], ["Hf", 0.7326, 0.2529, 0.815], ["Hf", 0.0964, 0.2595, 0.8146], ["Ca", 0.3483, 0.6342, 0.8673]]}, "definitions": "The barrier for holes is the channel's valence edge less the insulator's, and that for electrons is the insulator's conduction edge less the channel's. By our own rule, the glass's valence edge passes over one filled level for every 20 anions, which in oxides usually puts it 0.2 to 0.7 eV under the highest, and with nitrogen can put it further. Its conduction edge passes over up to as many empty levels that are spread over fewer than ten atoms.", "run_times": ["r²SCAN and HSE06 on the channel's crystal (4 atoms): 11 s on 16 vCPUs (Intel Xeon).", "melt, quench and vibrations of the glass with PET-MAD, 6 runs (105 atoms): 2,150 to 2,675 s each on 4 vCPUs (AMD EPYC).", "r²SCAN relaxation of the glass in the DFT code, 6 runs (105 atoms): 153 to 1,442 s each on 16 vCPUs (AMD EPYC, Intel Xeon).", "levels of the glass in the DFT code, once with HSE06 and twice with dielectric-dependent PBE0, 6 runs (105 atoms): 426 to 1,017 s each on 16 vCPUs (AMD EPYC, Intel Xeon).", "melt and quench of the insulator on the channel with PET-MAD, 10 runs (287 atoms): 687 to 2,300 s each on 16 vCPUs (AMD EPYC, Intel Xeon).", "r²SCAN relaxation of the stack in the DFT code, 10 runs (377 atoms): 461 to 1,444 s each on 16 vCPUs (AMD EPYC, Intel Xeon)."]}